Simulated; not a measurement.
{"film": "amorphous In–Zn oxide (In:Zn = 1:2)", "defect": "one H in an oxygen vacancy", "method": "Plane-wave PAW DFT in VASP 6.6.1, with the potentials In_d, Ga_d_GW, Zn, O and H, at 450 eV, in a periodic amorphous cell of about 72 metal atoms, made self-consistent at the one k-point (¼, ¼, ¼). Each run begins with a rough one in PBEsol, which in a charged cell gives a BRMIX warning, as it starts from neutral atoms. Every run is a single point at a structure that r²SCAN relaxed in our DFT code, in a cell that a learned potential had quenched. A defect's structure is a minimum from a search about one site. It needn't be the lowest there, nor its charge the stable one. The cell has one defect for about 100 O, and a uniform background cancels any charge. Its O are matched to the perfect film's by the least movement, which also names any vacant site, and a distance from the defect is from the nearest of that site and its H. r²SCAN and LAK are meta-GGAs, and HSE06 is a screened hybrid. A quadrupole coupling, as NMR sees it, is C_Q = eQV_zz/h, where V_zz is the largest principal value in size of the electric field gradient at the nucleus, with the atoms at rest and no spin. η is that tensor's asymmetry, from 0 to 1, and near 1 the sign of C_Q means little. Q is 2.85783 for ²H, −25.58 for ¹⁷O, 772 for ¹¹⁵In, 107 for ⁷¹Ga and 122 for ⁶⁷Zn, in mb (Pyykkö, Mol. Phys. 116, 1328, 2018), the last good to 8%. The cores are frozen, so their polarisation is left out. The atoms described are any H, any hydroxyl's O, the nearest metal to any H on metal and, where electrons are trapped, the nearby metal or pair of metals whose spheres gain most s electrons in r²SCAN. Beside an H, those must also match the metals that hold the electrons in our DFT code. If that leaves no O or no metal, the most changed one is added, which is that within 4 Å whose 1s level the defect moves most, up or down. In, Ga and Zn count as bonded to O within 2.65, 2.35 and 2.5 Å, and to H within 2.45, 2.2 and 2.25, and H to O within 1.3.", "film's_making": "The film is modelled by 7 cubic, periodic and stoichiometric cells of 156 atoms, with no surface and no hydrogen of their own. A learned potential cooled each from a melt, at 10 K/ps from 1,900 to 700 K, at no pressure. 1 more of this film's cells was dropped for beginning to crystallise. r²SCAN relaxed the cells to zero pressure, though a cube keeps a shear stress of about 1 GPa, and aged them: it put a vacancy (neutral, and +2) or a proton at each O, or a hydride beside each metal atom, relaxed, undid that and relaxed again, and kept any form that was over 0.04 eV lower with no O–O or metal–metal bond. A wider search can still find lower ones. A sputtered or ALD film isn't made so, and its structure may differ.", "known_errors": "Against PySCF's r²SCAN with all electrons in 11 small molecules, the gradients at In, Ga and Zn were on average 10 to 12% too small with the usual potentials, and 2 to 4% with semicore ones, which free the next s and p shells. With either they were about 4% too small at O, and 3% too large at H. In four cells of amorphous InGaZnO₄, semicore potentials raised In's by 10%, Ga's by 9% and Zn's by 4%. No value here is corrected for that. In five defects' cells with the usual potentials, a cutoff of 600 eV or four k-points moved an element's in r²SCAN by under 1% on average. No larger cell was tried, and no second code has repeated a film.", "lab_check": "Against seven measured couplings of Zn, Ga and O in crystalline oxides and hydroxides, r²SCAN's median miss was 20%, which misses our bar of 15%, LAK's 20% and HSE06's 18%. r²SCAN's were 20 to 26% too small at three Ga, 43% at the one Zn, and up to 17% too large at three O. With semicore potentials, which we tried afterwards, its median miss was 18%. We found none at In or H, or in a film.", "series": "Quadrupole couplings: single H atoms in oxygen vacancies in amorphous In–Zn oxide (In:Zn = 1:2)", "cell": {"name": "cell 6, site 130", "atoms_with_no_defect": "In24 Zn48 O84", "side_Å": 12.61, "film's_density_g/cm³": 6.17}, "charge": "+1", "hydrogen_is": "H on metal", "metals_about_the_vacant_site_in_the_perfect_film": "Zn3", "atoms_within_4_Å_of_the_defect_or_described_below,_by_their_numbers_in_this_cell,_xyz_in_Å": "the vacant site: 0.03 -0.24 -0.20; H 155: 0.00 0.00 0.00; Zn 63: 1.02 1.24 0.30; Zn 49: -0.33 -0.80 1.40; O 94: -0.09 -2.70 0.82; Zn 33: 0.04 -2.79 -1.15; O 148: -1.49 1.27 -2.07; O 112: 1.82 1.70 -1.45; Zn 36: -1.32 -0.48 -2.75; O 127: 0.27 2.44 1.73; O 122: -2.20 -1.07 1.92; O 121: 0.70 -0.41 3.01; Zn 68: 0.07 2.31 -2.12; O 79: -2.54 -1.50 -1.64; O 91: 2.86 1.45 1.06; O 120: -0.22 -2.15 -3.02; O 146: 2.03 -2.77 -1.58; In 22: -3.50 -1.20 0.15; Zn 26: 1.63 -3.05 1.82; Zn 41: 2.79 0.24 2.65; O 80: 3.06 -1.74 1.92", "nuclei": [{"nucleus": "²H of atom 155", "is": "an H on metal", "neighbours_(and_how_many_O_each_metal_has)": "Zn at 1.63 Å (3 O), Zn at 1.65 Å (3 O); nearest O at 2.82 and 2.85 Å", "C_Q_MHz": {"r²SCAN": 0.057, "LAK": 0.059, "HSE06": 0.059}, "η": {"r²SCAN": 0.78, "LAK": 0.78, "HSE06": 0.78}}, {"nucleus": "¹⁷O of atom 79", "is": "the most changed O within 4 Å", "neighbours_(and_how_many_O_each_metal_has)": "Zn at 1.93 Å (4 O), In at 2.06 Å (5 O), In at 2.14 Å (6 O)", "from_the_defect_Å": 3.21, "in_the_perfect_film": "Zn at 1.97 Å (4 O), In at 2.09 Å (5 O), In at 2.17 Å (6 O), In at 2.28 Å (5 O)", "moved_from_there_Å": 0.16, "in_the_perfect_film_in_r²SCAN": {"C_Q_MHz": -2.18, "η": 0.76}, "C_Q_MHz": {"r²SCAN": 3.37, "LAK": 3.14, "HSE06": 3.61}, "η": {"r²SCAN": 0.56, "LAK": 0.61, "HSE06": 0.56}}, {"nucleus": "⁶⁷Zn of atom 63", "is": "the nearest metal to an H on metal", "neighbours": "O at 1.98, 2.01 and 2.02 Å; H at 1.63 Å; nearest metal Zn at 2.68 Å", "from_the_defect_Å": 1.63, "in_the_perfect_film": "O at 1.86, 2.00, 2.02 and 2.03 Å; nearest metal Zn at 2.75 Å", "moved_from_there_Å": 0.1, "in_the_perfect_film_in_r²SCAN": {"C_Q_MHz": 29.3, "η": 0.69}, "C_Q_MHz": {"r²SCAN": 26.7, "LAK": 27.2, "HSE06": 27.3}, "η": {"r²SCAN": 0.31, "LAK": 0.31, "HSE06": 0.34}}], "other_atoms_within_4_Å": {"columns": "the atom (and its neighbours), its distance from the defect in Å, C_Q in MHz in the perfect film in r²SCAN, the same here in r²SCAN, LAK and HSE06, and η here in r²SCAN", "rows": ["Zn 49 (3 O and 1 H, was 4 O) 1.65 26.0 10.6 10.9 11.1 0.50", "O 94 (InZn4) 2.67 1.44 -1.59 -1.55 -1.60 0.06", "Zn 33 (4 O) 2.72 -30.0 30.5 31.1 30.6 0.65", "O 148 (Zn3) 2.85 4.95 5.32 5.07 5.37 0.33", "O 112 (In2Zn2) 2.88 5.52 5.28 4.85 5.57 0.69", "Zn 36 (4 O) 2.89 -26.4 -22.7 -22.8 -24.5 0.92", "O 127 (In2Zn2) 3.01 2.42 2.38 2.19 2.41 0.56", "O 122 (InZn3) 3.11 1.70 1.26 1.16 1.37 0.15", "O 121 (In2Zn2) 3.12 -1.76 -1.78 -1.69 -1.89 0.59", "Zn 68 (4 O) 3.14 26.6 27.5 28.1 28.2 0.43", "O 91 (In2Zn2) 3.38 -2.56 -2.56 -2.37 -2.67 0.64", "O 120 (InZn3) 3.42 2.19 -1.49 -1.51 -1.54 0.76", "O 146 (Zn4) 3.51 2.04 2.27 2.08 2.39 0.82", "In 22 (5 O) 3.68 282 290 287 304 0.89", "Zn 26 (4 O) 3.81 15.4 15.0 15.2 -15.5 0.99", "Zn 41 (5 O) 3.85 12.6 11.4 11.7 11.9 0.85", "O 80 (Zn4) 3.99 1.98 1.84 1.70 1.87 0.52"]}, "run_times": ["r²SCAN ground state, with core levels and field gradients, in VASP, 2 runs (156 atoms): 397 to 592 s each on 16 vCPUs (AMD EPYC, Intel Xeon).", "LAK ground state, with core levels and field gradients, in VASP (156 atoms): 376 s on 16 vCPUs (AMD EPYC).", "HSE06 ground state, with core levels and field gradients, in VASP (156 atoms): 2,400 s on 16 vCPUs (Intel Xeon)."]}